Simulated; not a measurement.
{"formula": "La4RhSi", "space_group": "C2/c", "property": "relaxed structure and formation energy", "method": {"name": "r²SCAN", "program": "dft", "known_error": "On alloys and other crystals with few anions or none in our tests, it missed measured formation enthalpies by 0.05 eV per atom and volumes by 1.5% on average. Its competing phases and elements may have used any of our builds. Put on one zero, their energies agreed within 0.13 meV per atom in nine of ten, but about one magnetic run in fifty ended in another state."}, "notes": ["The hull is built from a list of measured and predicted phases of these elements, in the same method. Most of those were relaxed by a learned potential and then loosely by DFT, which in a few left the potential's cell as it was.", "In our tests the cohesive energies of 22 transition metals missed by 0.4 eV per atom on average, and a compound carries its elements' errors in proportion.", "The states at the Fermi level are averaged over about 0.1 eV.", "A label such as La1 counts that element's sites, in the structure's order.", "The formation energy is relative to double hcp La, fcc Rh and diamond Si.", "Our list of phases has no other structure of this formula, so none was compared."], "values": {"formation_energy_eV_per_atom": -0.557, "energy_above_hull_meV_per_atom": 70, "cohesive_energy_eV_per_atom": 4.86, "band_gap_eV": 0.0, "states_at_fermi_level_per_eV_per_atom": 0.74, "unenhanced_sommerfeld_coefficient_mJ_per_K2_per_mol_of_atoms": 1.74, "density_g_per_cm3": 6.55, "volume_Å3_per_atom": 29.03, "magnetic_order": "none", "dimensions_of_bonding": 3, "is_polar": false, "nearest_neighbours_Å": {"La–Rh": 2.77, "La–Si": 3.17}, "neighbours": {"La1": "2 Si at 3.17 and 3.20 Å, 2 Rh at 3.25 and 3.36 Å and 8 La at 3.35 to 3.92 Å", "La2": "2 Rh at 2.77 and 2.98 Å, 2 Si at 3.18 and 3.21 Å and 8 La at 3.49 to 3.92 Å", "Rh": "8 La at 2.77 to 3.36 Å and 2 Rh at 3.14 Å", "Si": "8 La at 3.17 to 3.21 Å"}, "lowest_mixture_of_other_formulas": [{"formula": "La5RhSi2", "space_group": "Pnma", "share_of_atoms": 0.667, "formation_energy_eV_per_atom": -0.703, "structure_is_by_analogy": true}, {"formula": "La7Rh3", "space_group": "P6_3mc", "share_of_atoms": 0.278, "formation_energy_eV_per_atom": -0.572, "structure_is_from": "the Materials Project"}, {"formula": "La", "share_of_atoms": 0.056}], "energy_above_that_mixture_meV_per_atom": 70}, "structure": {"cell": {"a": 8.951, "b": 14.278, "c": 6.276, "beta": 119.73}, "sites": [["La", "8f", 0.121, 0.1927, 0.0778], ["La", "8f", 0.215, 0.4348, 0.3205], ["Rh", "4e", 0, 0.0063, 0.25], ["Si", "4e", 0, 0.6212, 0.25]], "relaxed_in": "r²SCAN", "before_relaxation": {"source": "a calculated one from the Alexandria database", "space_group": "C2/c", "cell": {"a": 8.983, "b": 14.159, "c": 6.284, "beta": 119.77}, "sites": [["La", "8f", 0.1227, 0.1908, 0.0813], ["La", "8f", 0.2104, 0.4347, 0.312], ["Rh", "4e", 0, 0.0044, 0.25], ["Si", "4e", 0, 0.6232, 0.25]]}}, "notes_on_the_results": {"notes": ["DFT reaches this structure both by itself and after a learned potential has taken the relaxation's first steps. No distortion of lower symmetry was looked for, except any that an order of spins or orbitals brings, so the crystal may be unstable against one.", "No lower state came from starting with parallel or opposed spins."]}, "run_times": {"relaxation_and_ground_state": ["The learned potential PET-MAD, first guess at the structure, which DFT may not use (12 atoms): 12 s on 4 vCPUs (AMD EPYC).", "r²SCAN single point, 4 runs (12 atoms): from 19 s (96 k-points, light settings) to 62 s (36 k-points, spin-polarised) on 4 vCPUs (Intel Xeon), summing to 2.6 min.", "r²SCAN single point, 9 runs: from 17 s (12 atoms, 96 k-points, spin-polarised, light settings) to 2.4 min (24 atoms, 64 k-points, spin-polarised, light settings) on 16 vCPUs, summing to 7.0 min.", "r²SCAN relaxation, 4 runs (12 atoms): from 13 s (54 k-points, 6 steps) to 3.3 min (120 k-points, spin-polarised, 13 steps) on 16 vCPUs (AMD EPYC), summing to 5.7 min.", "r²SCAN single point with band energies (12 atoms, 175 k-points, bands at 209 k-points): 43 s on 16 vCPUs (AMD EPYC).", "Together these used 3.7 vCPU-hours."]}}